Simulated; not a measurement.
{"formula": "AgMn2InS4", "space_group": "I-42m", "property": "lattice thermal conductivity", "of": {"temperature_K": 600}, "method": {"name": "the phonons' Boltzmann equation with three-phonon, four-phonon and isotope scattering but none by spins, and wave-like tunnelling between branches, on forces from r²SCAN", "program": "The DFT code, phono3py 4.13 and FourPhonon 1.3, with our own scripts for the force constants", "known_error": "In our tests near 300 K, some in PBEsol, crystals that were too anharmonic for this method or had imaginary modes came out at 0.3 to 4 times the measured value."}, "notes": ["The crystal is taken as perfectly ordered, and any mixing of its elements on one kind of site, as in a solid solution, would usually lower the conductivity, and greatly if their masses differ widely.", "The forces are those of the antiferromagnetic state that was calculated, at 0 K. Heat that the spins carry is left out, and so is their scattering of phonons. That scattering would lower the lattice's part, above all where the spins are disordered. In our test at 300 K, MnF₂, MnO and MnTe, and NiO and Fe₂O₃ with a U, came out at 0.7 to 1.4 times their measured conductivities, but Cr₂O₃ at 3.4 times.", "Wavevectors q are in the reciprocal axes of the conventional cell.", "The remaining notes are on the crystal's structure and ground state.", "r²SCAN can choose the wrong magnetic order, or give one to a crystal that really has none."], "caution": "Some of these results are doubtful; see the notes after them.", "structure": {"cell": {"a": 5.713, "c": 11.222}, "sites": [["Ag", "2a", 0, 0, 0], ["Mn", "4d", 0, 0.5, 0.25], ["In", "2b", 0, 0, 0.5], ["S", "8i", 0.2442, 0.2442, 0.367]], "relaxed_in": "r²SCAN", "starting_structure": "a calculated one from the Alexandria database"}, "values": {"conductivity_W_per_m_K": null}, "ground_state": {"method": "r²SCAN", "program": "dft", "energy_above_hull_meV_per_atom": 3, "magnetic_order": "antiferromagnetic"}, "notes_on_the_results": {"notes": ["The conductivity isn't settled, since in displacements as large as thermal motion's at 600 K the cubic forces are 33.3% of the harmonic ones, and we trust force constants of the lattice at rest only up to 30%. Its phonons' widths are on average 5.2% of their frequencies. The fitted force constants give no imaginary phonon.", "The solution itself came to 1.04 W/(m K), as a mean over directions. That and the figures below may be far off, and count as no values. In our tests, crystals that were too anharmonic mostly came out at 0.4 to 0.9 times their measured conductivities, but CuI at 4 times. The force constants were fitted to the forces in 140 randomly displaced supercells, with Born charges found by perturbation theory with PBEsol+U, on the crystal as relaxed in that, with a U of 3.9 eV on Mn.", "By direction, the solution came to 1.09 W/(m K) in the plane of a and b, and 0.96 along c.", "The heat capacity is 1.77 MJ/(m³ K). In displacements as large as classical thermal motion's, the cubic forces are 33% of the harmonic ones. The strongest bonds set that figure, which says little of a loosely held atom. Over all the modes, most of which carry little heat, the phonons' widths are on average 5.2% of their frequencies, and would be 2.4% without four-phonon scattering. Four-phonon collisions make 42% of the scattering of those that carry the heat.", "Half of the heat is carried by phonons below 30 cm⁻¹, and nine tenths below 112, in a spectrum that reaches 342 and whose widest gap runs from 174 to 226. Half is carried by free paths of over 13 nm, in modes that hold 0.74% of the heat capacity. Half is carried by phonons that are faster than 1.8 km/s, and half by those that live longer than 6.9 ps. These medians follow whichever modes still carry the heat, so more scattering can raise them.", "By frequency, in steps of 20 cm⁻¹ from zero, the shares of the heat are 27, 35, 5, 10, 10, 6 and 3%, with 5% above 140. By branch, counted from the lowest at each wavevector, the first 6 carry 29, 24, 12, 2, 2 and 4%, and the other 18 together 27%.", "These are the 8 modes with the largest shares of the heat on this mesh of 1,210 wavevectors, each with its number of equivalent wavevectors, its frequency, speed and lifetime, and their joint share: branch 1 at q = (1/11, 0, 0), ×4, 11 cm⁻¹, 2.0 km/s, 81 ps, 4.8%; branch 2 at q = (1/11, 0, 0), ×4, 12 cm⁻¹, 2.2 km/s, 58 ps, 4.1%; branch 1 at q = (1/11, 0, 1/5), ×8, 12 cm⁻¹, 1.5 km/s, 58 ps, 3.5%; branch 3 at q = (1/11, 0, 0), ×4, 22 cm⁻¹, 4.0 km/s, 14 ps, 3.4%; branch 3 at q = (0, 0, 1/5), ×2, 25 cm⁻¹, 4.0 km/s, 23 ps, 3.2%; branch 2 at q = (1/11, 0, 1/5), ×8, 20 cm⁻¹, 2.2 km/s, 22 ps, 3.0%; branch 2 at q = (1/11, 1/11, 0), ×4, 19 cm⁻¹, 2.4 km/s, 33 ps, 2.4%; branch 3 at q = (1/11, 0, 1/5), ×8, 34 cm⁻¹, 3.7 km/s, 6.1 ps, 2.4%. The modes nearest Γ also stand for the longer waves that the mesh misses, so their shares, and those of the lowest frequencies, depend on the mesh. The four-phonon rates are sampled at random, so the lifetime and share of a mode that is scattered mostly that way can be far off.", "It would be 84% higher without four-phonon scattering, the same with one isotope of each element, and the same by relaxation times, which treat every collision as resisting the flow. The rise without four-phonon scattering is more than those collisions' share suggests, partly since it rests on modes with little other scattering, which are sampled coarsely. Tunnelling between modes gives 16% of it, or 0.17 W/(m K), which is left out of the shares of the heat above. Our own correction for the longest sound waves, which phono3py's mesh samples poorly, gives 11% of the conductivity. In grains of 100 nm, whose walls scatter every phonon, it is 0.85 W/(m K), or 82% as much. That includes 0.17 W/(m K) of tunnelling, which was calculated again with the walls' scattering added to the modes' widths. Of the heat in those grains, tunnelling aside, half is carried below 37 cm⁻¹ and nine tenths below 120, and the lowest three branches carry 56%. With tunnelling, the conductivity within such a grain is 0.89 W/(m K) along a, 0.89 along b and 0.76 along c. Tunnelling isn't calculated again for the mean values without four-phonon scattering and with one isotope of each element, but is held at 0.17 W/(m K).", "By the fitted force constants, the lowest optical mode at Γ is 51 cm⁻¹, moving the atoms mostly perpendicular to c, with 56% of its kinetic energy on Ag, 26% on Mn and 17% on S; and the lowest mode of the waves that double the cell, at q = (1/2, 1/2, 0), is 37 cm⁻¹, moving the atoms mostly perpendicular to c, with 67% of its kinetic energy on Ag, 19% on In and 14% on S. Under 40 cm⁻¹ the fit can be off by tens of cm⁻¹, and can hide a weak instability. A mode can be low because its atoms are heavy, so these shares needn't show which atom is held most loosely.", "At 600 K its phonons are strongly damped. Heat then also shifts their frequencies, which is left out, and can change the value by a third or more.", "A separate calculation of its harmonic spectrum, by frozen waves, found no imaginary mode at its own wavevectors.", "The remaining notes are on the crystal's structure and ground state.", "Without a U, the gap in r²SCAN of a compound with moments on an open d shell can be several times too narrow."]}, "run_times": {"this_property": ["Drawing of randomly displaced supercells: 1 s on 4 vCPUs (AMD EPYC).", "r²SCAN single point, 130 runs (spin-polarised): from 6 s (24 atoms, 12 k-points) to 41 s (32 atoms, 9 k-points) on 16 vCPUs, summing to 35 min.", "r²SCAN single point, 14 runs (24 atoms, 9 k-points, spin-polarised): 15 to 43 s each on 4 vCPUs (AMD EPYC), summing to 6.1 min.", "PBEsol+U single point, 2 runs (8 atoms, spin-polarised): 12 s (75 k-points) and 26 s (200 k-points) on 4 vCPUs (AMD EPYC).", "PBEsol+U relaxation (8 atoms, 75 k-points, spin-polarised, 4 steps): 15 s on 4 vCPUs (AMD EPYC).", "PBEsol+U single point with band energies, 2 runs (8 atoms, 200 k-points, spin-polarised): 14 s (bands at 3 k-points) and 37 s (bands at 49 k-points) on 4 vCPUs (AMD EPYC).", "PBEsol+U DFPT permittivity and Born charges with their ground state (8 atoms, 147 k-points, further k-points of its own for the field's response, spin-polarised): 41 s on 16 vCPUs (Intel Xeon).", "phono3py and FourPhonon, phonon Boltzmann transport with three-phonon scattering and randomly sampled four-phonon processes, after a fit of force constants to given forces (8 atoms, 1,210 three-phonon q-points): 2.7 min on 16 vCPUs (AMD EPYC).", "Together these used 11 vCPU-hours."]}}